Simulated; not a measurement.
{"formula": "Rb6PbF12", "space_group": "R-3", "property": "relaxed structure and formation energy", "method": {"name": "r²SCAN", "program": "our DFT code", "known_error": "On oxides and halides in our tests, it missed measured formation enthalpies by 0.07 eV per atom and volumes by 1% on average. Its competing phases and elements may have used any of our builds. Put on one zero, their energies agreed within 0.13 meV per atom in nine of ten, but about one magnetic run in fifty ended in another state."}, "notes": ["The values with spin–orbit coupling rest on a further run, with no atom moved and the spins started along c. All the others leave it out. In our tests on six compounds, our DFT code and VASP differed by 0.01 eV per atom on average in the coupling's effect on the formation energy.", "The hull is built from a list of measured and predicted phases of these elements, in the same method. Most of those were relaxed by a learned potential and then loosely by DFT, which in a few left the potential's cell as it was.", "Without spin–orbit coupling, which lowers free atoms of Tl, Pb, Bi and Po, the cohesive energy is too high.", "The states at the Fermi level are averaged over about 0.1 eV.", "A label such as F1 counts that element's sites, in the structure's order.", "The formation energy is relative to bcc Rb, fcc Pb and F₂ molecules.", "Our list of phases has no other structure of this formula, so none was compared.", "r²SCAN can give a metal moments that are too large, or that the real one lacks, and can choose the wrong order."], "caution": "Some of these results are doubtful; see the notes after them.", "values": {"formation_energy_eV_per_atom": -2.43, "energy_above_hull_meV_per_atom": 66, "cohesive_energy_eV_per_atom": 3.37, "band_gap_eV": 0.0, "states_at_fermi_level_per_eV_per_atom": 0.77, "unenhanced_sommerfeld_coefficient_mJ_per_K2_per_mol_of_atoms": 1.81, "density_g_per_cm3": 3.68, "volume_Å3_per_atom": 22.49, "magnetic_order": "ferromagnetic", "kind_of_order_is_decided_in_this_method": false, "net_moment_μB_per_formula_unit": 2.0, "formation_energy_with_spin_orbit_eV_per_atom": -2.415, "band_gap_with_spin_orbit_eV": 0.0, "states_at_fermi_level_with_spin_orbit_per_eV_per_atom": 0.77, "dimensions_of_bonding": 3, "is_polar": false, "nearest_neighbours_Å": {"Pb–F": 2.08, "F–F": 2.39, "Rb–F": 2.73}, "neighbours": {"Rb": "7 F at 2.73 to 3.03 Å", "Pb": "6 F at 2.08 Å [PbF₆ octahedron, angles 87 to 93°]", "F1": "1 Pb at 2.08 Å and 3 Rb (1 at 2.87, 1 at 2.95 and 1 at 3.03 Å)", "F2": "1 F at 2.39 Å and 4 Rb at 2.73 to 2.80 Å"}, "lowest_mixture_of_other_formulas": [{"formula": "Rb2PbF6", "space_group": "P-3m1", "share_of_atoms": 0.474, "formation_energy_eV_per_atom": -2.636, "structure_is_by_analogy": true}, {"formula": "RbF2", "space_group": "I4/mmm", "share_of_atoms": 0.316, "formation_energy_eV_per_atom": -2.038, "structure_is_from": "Alexandria"}, {"formula": "RbF", "space_group": "Fm-3m", "share_of_atoms": 0.21, "formation_energy_eV_per_atom": -2.87, "structure_is_from": "the Materials Project"}], "energy_above_that_mixture_meV_per_atom": 66}, "structure": {"cell": {"a": 11.662, "c": 10.882}, "sites": [["Rb", "18f", 0.0749, 0.2645, 0.6488], ["Pb", "3a", 0, 0, 0], ["F", "18f", 0.0441, 0.1666, 0.8956], ["F", "18f", 0.0737, 0.2551, 0.3917]], "relaxed_in": "r²SCAN", "before_relaxation": {"source": "a calculated one from the Alexandria database", "space_group": "R-3", "cell": {"a": 11.851, "c": 11.123}, "sites": [["Rb", "18f", 0.0718, 0.2615, 0.6503], ["Pb", "3a", 0, 0, 0], ["F", "18f", 0.0476, 0.1675, 0.8962], ["F", "18f", 0.0705, 0.2535, 0.3944]]}}, "notes_on_the_results": {"notes": ["DFT reaches this structure both by itself and after a learned potential has taken the relaxation's first steps. No distortion of lower symmetry was looked for, except any that an order of spins or orbitals brings, so the crystal may be unstable against one.", "The magnetic order is undecided, since the lowest states are too close to rank with confidence.", "Any gap is under 0.05 eV. Its Fermi level lies less than 0.1 eV above a gap of about 1.1 eV, with 1 electron between them for every 19 atoms, and less than 0.1 eV below a gap of about 2.5 eV, with 2 holes between them for every 19 atoms. The crystal's carriers and moments are those of holes in its anions' p bands. A functional without exact exchange spreads such holes too far, and so can a hybrid on the same symmetric structure. A real crystal would probably trap them, on single anions or in bonds between two, and not be a magnetic metal."]}, "run_times": {"relaxation_and_ground_state": ["The learned potential PET-MAD, first guess at the structure, which DFT may not use (19 atoms): 20 s on 4 vCPUs (AMD EPYC).", "Our DFT code, r²SCAN single point, 3 runs (19 atoms): from 15 s (54 k-points, light settings) to 22 s (3×3×3 k-mesh, spin-polarised) on 4 vCPUs (Intel Xeon), summing to 58 s.", "Our DFT code, r²SCAN single point, 13 runs (spin-polarised): from 7 s (19 atoms, 54 k-points, light settings) to 2.5 min (19 atoms, 250 k-points) on 16 vCPUs, summing to 9.9 min.", "Our DFT code, r²SCAN relaxation, 2 runs (19 atoms, spin-polarised): 15 s (54 k-points, 4 steps) and 29 s (100 k-points, 7 steps) on 16 vCPUs (Intel Xeon).", "Our DFT code, r²SCAN single point, 3 runs (19 atoms, 54 k-points, spin-polarised, light settings): 31 s to 2.6 min each on 16 vCPUs (Intel Xeon), summing to 4.5 min.", "Our DFT code, r²SCAN single point with band energies, 2 runs (19 atoms, 250 k-points, spin-polarised): 28 s (bands at 111 k-points) and 41 s (bands at 37 k-points) on 16 vCPUs.", "Our DFT code, r²SCAN single point with density of states (19 atoms, 54 k-points, 432-point k-mesh for the density of states, spin-polarised): 46 s on 16 vCPUs (Intel Xeon).", "Our DFT code, r²SCAN+SOC single point with density of states (19 atoms, 54 k-points, 432-point k-mesh for the density of states): 5.0 min on 16 vCPUs (Intel Xeon).", "Together these used 6.0 vCPU-hours."]}}